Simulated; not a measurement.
{"formula": "Mg7Si8O22(O2)", "space_group": "C2/m", "property": "Seebeck coefficient against doping and temperature", "of": {"carriers": "electrons"}, "method": {"name": "Boltzmann equation at a constant relaxation time, on r²SCAN's bands with spin–orbit coupling", "program": "The DFT code and BoltzTraP2 26.3.1", "known_error": "In our only tests with gaps over 1 eV in r²SCAN, on three oxides and TiCoSb, whose gaps reach 2.2 eV, it fell short of all 14 measured coefficients, typically by a third. Our checks add no k-points between the lines that a note describes, so a value can occasionally be off by several times what they show, above all where many bands cross near an edge, as in a supercell."}, "notes": ["Each mass is that of one parabolic band with as many electrons and the same conductivity or Seebeck coefficient.", "The values without an axis are for grains of all orientations side by side. In so low a symmetry the axes are the conductivity's principal ones, which are found anew at each doping and temperature.", "While one sign of carrier conducts, the coefficient depends on how the relaxation time changes with energy, and not on its length. The second set of values has scattering in proportion to the density of states, which in doped crystals missed measurements by more, nearly always falling short, and sometimes had the wrong sign.", "The highest power factor is sought among the dopings of 10¹⁷ to 10²¹ per cm³ that give the coefficient the carriers' own sign, and leave the Fermi level within 0.5 eV of the gap.", "Doping only moves the Fermi level in the static crystal's bands, which is crude at 10²¹ per cm³. Phonon drag and polarons are left out, and whether the crystal can be so doped or so heated isn't calculated.", "The remaining notes are on the crystal's structure and ground state.", "The gap in r²SCAN is typically 20 to 30% too narrow, by our tests."], "caution": "Some of these results are doubtful; see the notes after them.", "values": {"net_doping_per_cm3": [1e+18, 1e+19, 1e+20, 1e+21], "seebeck_coefficient_microvolt_per_K": {"300 K": [-685, -486, -286, -72], "600 K": [-704, -506, -306, -88], "900 K": [-711, -512, -312, -94]}, "seebeck_coefficient_with_scattering_by_density_of_states_microvolt_per_K": {"300 K": [-669, -471, -271, -56], "600 K": [-696, -497, -297, -80], "900 K": [-706, -508, -308, -91]}, "seebeck_coefficient_by_axis_microvolt_per_K": {"best conducting": {"300 K": [-683, -484, -284, -71], "600 K": [-704, -505, -305, -89], "900 K": [-711, -512, -312, -95]}, "second": {"300 K": [-693, -495, -295, -76], "600 K": [-707, -508, -308, -89], "900 K": [-712, -513, -313, -94]}, "third": {"300 K": [-677, -478, -279, -65], "600 K": [-700, -502, -302, -84], "900 K": [-708, -510, -309, -91]}}, "conductivity_over_relaxation_time_1e18_per_ohm_m_s": {"300 K": [0.0017, 0.017, 0.16, 1.1], "600 K": [0.00081, 0.0081, 0.079, 0.58], "900 K": [0.00052, 0.0052, 0.051, 0.38]}, "conductivity_over_relaxation_time_by_axis_1e18_per_ohm_m_s": {"best conducting": {"300 K": [0.0035, 0.035, 0.33, 2.3], "600 K": [0.0016, 0.016, 0.16, 1.2], "900 K": [0.001, 0.01, 0.1, 0.76]}, "second": {"300 K": [0.0013, 0.013, 0.12, 0.87], "600 K": [0.00063, 0.0062, 0.061, 0.45], "900 K": [0.0004, 0.004, 0.039, 0.3]}, "third": {"300 K": [0.00039, 0.0038, 0.037, 0.24], "600 K": [0.00017, 0.0017, 0.017, 0.12], "900 K": [0.00011, 0.0011, 0.011, 0.079]}}, "fermi_level_above_the_conduction_band_bottom_eV": {"300 K": [-0.17, -0.11, -0.05, 0.02], "600 K": [-0.38, -0.27, -0.15, -0.01], "900 K": [-0.6, -0.42, -0.24, -0.04]}, "conductivity_mass_in_electron_masses": {"300 K": [17, 17, 17, 25], "600 K": [35, 35, 36, 49], "900 K": [54, 54, 56, 74]}, "seebeck_mass_in_electron_masses": {"300 K": [4.4, 4.4, 4.2, 2.5], "600 K": [2.6, 2.6, 2.5, 1.6], "900 K": [1.8, 1.8, 1.7, 1.1]}, "highest_power_factor_over_relaxation_time_1e10_W_per_m_K2_s": {"300 K": 1.6, "600 K": 0.95, "900 K": 0.65}, "doping_at_that_power_factor_per_cm3": {"300 K": 3e+20, "600 K": 3e+20, "900 K": 3e+20}, "seebeck_coefficient_at_that_power_factor_microvolt_per_K": {"300 K": -205, "600 K": -206, "900 K": -205}, "gap_of_these_bands_eV": 4.02}, "structure": {"cell": {"a": 9.611, "b": 18.12, "c": 5.268, "beta": 100.28}, "sites": [["Mg", "2a", 0, 0, 0], ["Mg", "4g", 0, 0.1799, 0], ["Mg", "4h", 0, 0.0999, 0.5], ["Mg", "4h", 0, 0.2638, 0.5], ["Si", "8j", 0.2062, 0.3288, 0.2451], ["Si", "8j", 0.2179, 0.4155, 0.7543], ["O", "4i", 0.0673, 0, 0.6089], ["O", "4i", 0.3351, 0, 0.2918], ["O", "8j", 0.1119, 0.0896, 0.1893], ["O", "8j", 0.1178, 0.254, 0.2207], ["O", "8j", 0.1221, 0.1786, 0.7038], ["O", "8j", 0.1526, 0.3654, 0.5018], ["O", "8j", 0.157, 0.3822, -0.0025]], "relaxed_in": "r²SCAN", "starting_structure": "a calculated one from the Alexandria database"}, "ground_state": {"method": "r²SCAN", "program": "dft", "energy_above_hull_meV_per_atom": 50, "magnetic_order": "none"}, "notes_on_the_results": {"notes": ["The electrons are so heavy that they may hop rather than move in bands, which the calculation assumes.", "The bands have a gap of 4.02 eV, against a gap of 4.02 eV without spin–orbit coupling.", "Within 0.3 eV of their bottom, the conduction bands have minima at the zone-boundary point k = (0.5, 0.5, 0) (one valley). Here k is in the reciprocal axes of the conventional cell. Valleys with a barrier of under 15 meV between them count as one. Where two bands cross, the interpolation can make the crossing look like a valley.", "The sums count the calculated bands' states within 1.2 eV of the band edges, with BoltzTraP2's limit on the Fermi function's argument (fd._FD_XMAX) set to 60. For the second set, our script finds the mean squared velocity at each energy in bins of 0.005 meV, on up to eight randomly shifted k-meshes.", "BoltzTraP2 interpolated the bands from 126 k-points that symmetry leaves distinct, and misses further points near the edges by about 1 meV. The crystal's lattice planes lie up to 9.1 Å apart, so each k-point near a band edge was put on a line of 12 across the zone, at right angles to those planes. As a check, the sums were repeated with lines of half as many, and with a Fourier series that is smoother from one line to the next, each time with other random shifts. That changes the given tables of Seebeck coefficients and conductivities by 2% or less, with a coefficient's size taken as at least 86 μV/K and at most 500."]}, "run_times": {"this_property": ["r²SCAN+SOC single point with band energies, 2 runs (39 atoms, 24 k-points): 43 s (bands at 36 k-points) and 43 s (bands at 32 k-points) on 16 vCPUs (Intel Xeon).", "r²SCAN+SOC single point with band energies (39 atoms, 24 k-points, bands at 96 k-points): 2.8 min on 16 vCPUs (Intel Xeon).", "BoltzTraP2, band interpolation and Boltzmann transport, 3 runs (39 atoms, 7 bands): from 6 s to 11 s (both of those: 126 irreducible k-points) on 4 vCPUs (AMD EPYC), summing to 24 s.", "BoltzTraP2, band interpolation and search for valleys (39 atoms, 7 bands, 36 irreducible k-points): 2 s on 4 vCPUs (AMD EPYC).", "Together these used 69 vCPU-minutes."]}}